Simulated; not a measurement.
{"title": "The resistivity that dilute Zn adds to Au", "method": "Plane-wave PAW DFT in our DFT code, at 570 eV with a Fermi–Dirac smearing of 0.1 eV. In a small cell of 64 sites, r²SCAN relaxed each defect from one or more shaken starts with no symmetry, and the lowest end was searched for lower electronic and magnetic states in each functional but LAK, which is run without spin, and only where r²SCAN finds no moment. A moment that gains under 0.01 eV is dropped. That form, and up to two within 0.2 eV of it, were then relaxed with their symmetry held in a large cell of 216 sites at the crystal's own lattice, which chose between them. The resistivity is that of a lone defect in the infinite metal, to all orders in the large cell's self-consistent potential (on 4×4×4 k-points), and is averaged over its equivalent sites and orientations. One at.% is one defect for each 100 of the crystal's atoms. PBEsol, RPBE and LAK take the same structure, scaled to their own volume of the crystal. It's the cold, dilute limit, with no phonons, clusters or Kondo effect, and with no spin–orbit coupling unless that is named.", "our tests": "In our r²SCAN tests on about ten symmetric defects in six good metals, a denser mesh or a smearing of 0.04 eV changed the resistivity by at most 2%, and a cell of half the size by at most 4% (or 5% for one very weak scatterer). On 28 impurities' places, about twice as many fresh starts of the same kinds found nothing lower by more than about 0.01 eV, but other kinds of start often did. The functionals' spread is no bound on the error. Where H, B, C, N, O, F, P, S, Cl or Ar stands for a host atom, it was also searched from farther off that site. That found a lower form or pair at about one site in five, as their records say. Other guests had that search only in a few roomy hosts. About 600 of the searched sites also had a wider search in VASP, which led to a still lower form or pair at about 4% of them, so some of the rest probably have one too.", "lab check": "This method passed its lab check on elemental metals. The main method differed from the measured residual resistivities of 67 solutes and vacancies, in 12 elemental metals, by 30% on average, where our limit for passing is 35%. The 6 vacancies were off by a factor of 1.6 on average (5 too high), and the 12 solutes in cobalt by a factor of 1.6 on average (11 too low). The worst was a magnetic solute, too low by a factor of 4.9 in r²SCAN, but within a quarter in three other functionals. The main method differed from 6 less certain values, among them Ru's only two, by a factor of 2.3 on average. We found no measurement for Rh, Ir or a compound.", "host": {"formula": "Au", "structure": "fcc", "space group": "Fm-3m (225)", "a, b and c in r²SCAN, Å": [4.124, 4.124, 4.124]}, "defects": [{"defect": "Zn on the Au site", "the added resistivity in the dilute limit, in µΩ·cm per at.%, as a mean over directions": {"r²SCAN": 0.733, "PBEsol": 0.758, "RPBE": 0.706, "LAK": 0.688}, "the methods' range, as % of their mean": 10, "that resistivity from the small cell, in r²SCAN": {"relaxed": 0.723, "with the host's atoms left on their sites": 0.543, "relaxed, with spin–orbit coupling": 0.857}, "the relaxed defect, in r²SCAN": {"nearest atoms' distances from it, Å (and those of their sites in the perfect crystal)": ["12 Au at 2.87 (2.92)"], "largest move of a host atom, Å": 0.04, "swelling of the crystal at a fixed number of sites, Å³, from the stress": -3.5, "Bader charge, e": 0.73}, "search": {"starts": 1}, "doubts": ["Some of these results are doubtful; see the notes after them."], "notes_on_the_results": {"doubts": ["Spin–orbit coupling, which these values lack, raises the small cell's by 19%."]}}], "series": ["The resistivity of Zn in place of an atom in conductors for wiring", "The resistivity of foreign atoms on the Au site of Au"], "structures, in r²SCAN": {"crystal": {"primitive vectors, Å": [[0.0, 2.0622, 2.0622], [2.0622, 0.0, 2.0622], [2.0622, 2.0622, 0.0]], "atoms, Å": ["Au 0 0 0"], "supercell, in primitive vectors": [[6, 0, 0], [0, 6, 0], [0, 0, 6]]}, "Zn on the Au site": {"place in the crystal, Å": [0.0, 0.0, 0.0], "nearest atoms, from there": ["Zn 0 0 0", "Au 2.03 2.03 0", "Au -2.03 -2.03 0", "Au 2.03 0 2.03", "Au 0 -2.03 2.03", "Au -2.03 0 -2.03", "Au 0 2.03 -2.03", "Au 0 2.03 2.03", "Au -2.03 0 2.03", "Au -2.03 2.03 0", "Au 0 -2.03 -2.03", "Au 2.03 0 -2.03", "Au 2.03 -2.03 0", "Au 0 0 4.132", "Au 0 4.132 0", "Au -4.132 0 0", "Au 4.132 0 0", "Au 0 -4.132 0", "Au 0 0 -4.132"]}}, "run_times": ["r²SCAN relaxation of the perfect crystal in our DFT code (1 atoms): 6 s on 8 vCPUs (AMD EPYC).", "r²SCAN relaxations from several starts, without symmetry, in our DFT code (64 atoms): 665 s on 16 vCPUs (Intel Xeon 6975P-C).", "r²SCAN search for lower electronic states in our DFT code (64 atoms): 509 s on 16 vCPUs (AMD EPYC 9755).", "PBEsol stresses of the perfect crystal, for its volume, in our DFT code (1 atoms): 8 s on 8 vCPUs (AMD EPYC).", "PBEsol search for lower electronic states in our DFT code (64 atoms): 182 s on 16 vCPUs (Intel Xeon 6975P-C).", "RPBE stresses of the perfect crystal, for its volume, in our DFT code (1 atoms): 7 s on 8 vCPUs (AMD EPYC).", "RPBE search for lower electronic states in our DFT code (64 atoms): 133 s on 16 vCPUs (Intel Xeon).", "r²SCAN relaxation in our DFT code (216 atoms): 187 s on 16 vCPUs (Intel Xeon 6975P-C).", "r²SCAN residual resistivity in our DFT code, 3 runs (64 to 216 atoms): 48 to 1,021 s each on 16 vCPUs (AMD EPYC 9755, Intel Xeon 6975P-C, Intel Xeon Platinum 8488C).", "PBEsol residual resistivity in our DFT code (216 atoms): 343 s on 16 vCPUs (AMD EPYC).", "RPBE residual resistivity in our DFT code (216 atoms): 362 s on 16 vCPUs (AMD EPYC).", "LAK stresses of the perfect crystal, for its volume, in our DFT code (1 atoms): 8 s on 8 vCPUs (AMD EPYC).", "LAK residual resistivity in our DFT code (216 atoms): 858 s on 16 vCPUs (Intel Xeon 6975P-C).", "r²SCAN+SOC residual resistivity in our DFT code (64 atoms): 547 s on 16 vCPUs (AMD EPYC 9755).", "r²SCAN single point on the perfect supercell in our DFT code, 2 runs (64 to 216 atoms): 9 to 58 s each on 16 vCPUs (AMD EPYC).", "PBEsol single point on the perfect supercell in our DFT code (216 atoms): 45 s on 16 vCPUs (AMD EPYC).", "RPBE single point on the perfect supercell in our DFT code (216 atoms): 45 s on 16 vCPUs (AMD EPYC).", "r²SCAN stresses of the perfect crystal, for its volume, in our DFT code (1 atoms): 6 s on 8 vCPUs (AMD EPYC)."]}